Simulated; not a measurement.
{"formula": "Ag3CoF6", "space_group": "P2_1/c", "property": "band gap and magnetic moments under pressure", "method": {"name": "r²SCAN+U (U = 2.3 eV on Co), from cells of slightly less and more volume with the shape and atoms relaxed, at 0 K", "program": "dft", "known_error": "In our tests of r²SCAN on nine mostly stiff crystals without moments, the gap's dE/d ln V was on average 1.0 eV from the measured one and its dE/dP 7 meV per GPa, though a soft crystal's error per GPa can be many times that, and those tests say nothing of a magnet's slopes."}, "notes": ["The remaining notes are on the crystal's structure and ground state.", "In our tests on five chlorides and bromides, the gap in r²SCAN with a U was up to 1.5 eV too narrow. We have tested no fluoride, whose gap may be several eV too narrow.", "r²SCAN+U can choose the wrong magnetic order, or give one to a crystal that really has none."], "caution": "Some of these results are doubtful; see the notes after them.", "values": {"gap_slope_with_pressure_meV_per_GPa": -13.6, "gap_slope_with_log_volume_eV": 0.76, "least_direct_gap_slope_with_log_volume_eV": 1.34, "log_moment_slope_with_log_volume": 0.02, "hydrostatic_bulk_modulus_GPa": 55.5}, "structure": {"cell": {"a": 5.738, "b": 6.019, "c": 9.351, "beta": 122.15}, "sites": [["Ag", "2a", 0, 0, 0], ["Ag", "4e", 0.2105, 0.0744, 0.7453], ["Co", "2d", 0.5, 0, 0.5], ["F", "4e", 0.1661, 0.1605, 0.4464], ["F", "4e", 0.2959, 0.7355, 0.436], ["F", "4e", 0.4027, 0.0499, 0.2685]], "relaxed_in": "r²SCAN+U (U = 2.3 eV on Co)", "starting_structure": "a calculated one from the Alexandria database"}, "ground_state": {"method": "r²SCAN+U", "program": "dft", "energy_above_hull_meV_per_atom": 0, "band_gap_eV": 1.13, "magnetic_order": "antiferromagnetic"}, "notes_on_the_results": {"notes": ["With 2% less and more volume (steps of 0.02 in ln V), and the shape and atoms relaxed, in the same magnetic order, the pressure changes by +1.16 and −1.06 GPa, which is a bulk modulus of 55.5 GPa. Each 1% of volume changes a by 0.67%, b by −0.46% and c by 1.28%, and the angles too.", "The r²SCAN+U gap changes by −12 meV when squeezed and by +18 meV when stretched, so dE/d ln V is 0.76 eV and dE/dP is −13.6 meV per GPa.", "The least direct gap changes by −30 meV when squeezed and by +24 meV when stretched, so its dE/d ln V is 1.34 eV and its dE/dP is −24.2 meV per GPa.", "The integral of the spin density's size, which is 0.40 μB per atom, changes by −0.02% when squeezed and by +0.05% when stretched, so d ln m/d ln V is 0.02.", "A slope of under 1 eV in the volume is within the method's error, so even its sign is unsure."]}, "run_times": {"this_property": ["r²SCAN+U relaxation in a fixed cell, 9 runs (20 atoms, 150 k-points, spin-polarised): from 53 s (1 step) to 3.0 min (3 steps) on 16 vCPUs, summing to 15 min.", "r²SCAN+U single point with band energies, 3 runs (20 atoms, 150 k-points, spin-polarised): from 26 s to 88 s (both of those: bands at 84 k-points) on 16 vCPUs, summing to 2.5 min.", "Together these used 4.7 vCPU-hours."]}}